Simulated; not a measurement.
{"formula": "LaPdIn6", "space_group": "P4/mmm", "property": "electric field gradients and quadrupole couplings", "method": {"name": "r²SCAN", "program": "dft", "known_error": "In our tests on 74 crystals, 83 quadrupole couplings of various elements lay typically 10% from the measured ones, and within 25% four times in five, though small ones can be far off."}, "notes": ["The gradients are for atoms at rest. Vzz is the tensor's principal value of largest size. A coupling is the size of eQVzz/h, for the isotope's tabulated quadrupole moment Q (Stone, IAEA, INDC(NDS)-0833, 2021). A site's number counts its element's sites in the structure's order.", "Spin–orbit coupling is left out, which can move the gradients at and beside In. In our tests it moved some heavy elements' by next to nothing, and Bi's in Bi₂Se₃ by over half."], "caution": "Some of these results are doubtful; see the notes after them.", "structure": {"cell": {"a": 4.705, "c": 9.108}, "sites": [["La", "1a", 0, 0, 0], ["Pd", "1b", 0, 0, 0.5], ["In", "2h", 0.5, 0.5, 0.1477], ["In", "4i", 0, 0.5, 0.3351]], "relaxed_in": "r²SCAN", "starting_structure": "a calculated one from the Alexandria database"}, "values": {"sites": {"La": {"Vzz_1e21_V_per_m2": 5.86, "asymmetry": 0.0, "isotope": "139La", "quadrupole_coupling_size_MHz": 29.2, "highest_NQR_line_MHz": 6.25}, "Pd": {"Vzz_1e21_V_per_m2": null}, "In1": {"Vzz_1e21_V_per_m2": -1.24, "asymmetry": 0.0, "Vzz_axis": "along c (towards a neighbouring In)", "isotope": "115In", "quadrupole_coupling_size_MHz": 23.1, "highest_NQR_line_MHz": 3.85}, "In2": {"Vzz_1e21_V_per_m2": 9.39, "asymmetry": 0.0, "Vzz_axis": "at right angles to c", "isotope": "115In", "quadrupole_coupling_size_MHz": 175, "highest_NQR_line_MHz": 29.2}}}, "ground_state": {"method": "r²SCAN", "program": "dft", "energy_above_hull_meV_per_atom": 45, "magnetic_order": "none"}, "notes_on_the_results": {"notes": ["In 10²¹ V/m², Vzz comes out as +0.95 (asymmetry 0.00) at Pd. That isn't given as a value, since it changes much with the k-points.", "At In1, a coarser mesh of k-points changes the gradient by 8%.", "By Löwdin's projections, In1's p orbital along the axis of Vzz holds 0.76 electrons, and the two across it 0.78 each on average; In2's p orbital along the axis of Vzz holds 0.56 electrons, and the two across it 0.72 each on average. These counts move charge from anions to cations, so they compare only between sites with like neighbours, and to about 0.03 electron. In our tests an imbalance of under 0.2 electron followed the gradient poorly.", "At La, a coarser mesh of k-points may change the gradient by up to a quarter, or by 0.04 × 10²¹ V/m² where it is small."]}, "run_times": {"this_property": ["r²SCAN single point with electric field gradients (8 atoms, 1,960 k-points): 26 s on 16 vCPUs (Intel Xeon).", "r²SCAN single point with electric field gradients (8 atoms, 968 k-points): 38 s on 4 vCPUs (Intel Xeon).", "r²SCAN single point (8 atoms, 432 k-points): 27 s on 4 vCPUs (Intel Xeon).", "Together these used 11 vCPU-minutes."]}}